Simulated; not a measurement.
{"formula": "CeO2", "space_group": "Fm-3m", "property": "an insulator's onset of absorption, refractive index and limiting solar efficiency", "method": {"name": "an absorption spectrum, starting from the crystal as relaxed in r²SCAN", "program": "dft", "settings": {"gap": "G0W0", "wavelength": 589, "thickness": 500}, "run_in": "r²SCAN", "by_quantity": ["optical gap: r²SCAN with independent particles and G₀W₀'s gap, where absorption reaches 1 per μm; by direct transitions alone, 0.13 eV above the indirect gap", "band gap: G₀W₀ from r²SCAN", "birefringence: r²SCAN with independent particles and G₀W₀'s gap, at 589 nm; in size", "birefringence: r²SCAN with independent particles and G₀W₀'s gap, at long wavelengths; in size", "electronic permittivity: r²SCAN with independent particles and G₀W₀'s gap", "refractive index: r²SCAN with independent particles and G₀W₀'s gap, at 589 nm", "refractive index: r²SCAN with independent particles and G₀W₀'s gap, at long wavelengths"], "in_general": "Direct transitions are summed as independent particles, usually on r²SCAN's bands, and all are moved by one shift, to the chosen method's least direct gap. Excitons, local fields, phonons and spin–orbit coupling are left out. G₀W₀'s gap includes the DFT code's correction for its incomplete basis. Abbe numbers are typically a quarter too high, and absorption near the edge is often only half the measured. The DFT code gives the shifted dielectric function and the gap's transitions, from few k-points, since it interpolates by k·p theory. Our own scripts work out the absorption, indices, Kane energy and a film's limiting efficiency under NREL's ASTM G173 spectrum.", "caveats": ["r²SCAN misplaces the f levels of Ce, so the transitions from or to them are unreliable.", "A shift to G₀W₀'s gap, with no excitons to draw the absorption back down, tends to make the index and its dispersion too low, most where the gap is wide."]}, "notes": ["r²SCAN misplaces the f levels of Ce, so the transitions from or to them are unreliable.", "A shift to G₀W₀'s gap, with no excitons to draw the absorption back down, tends to make the index and its dispersion too low, most where the gap is wide. Our tests of the index and the Abbe number were with HSE06's gap."], "caution": "Some of these results are doubtful; see the notes after them.", "values": {"photon_energy_at_which_absorption_reaches_1_per_μm_in_eV": "3.38 (by direct transitions alone, 0.13 eV above the indirect gap)", "height_of_the_onset_of_absorption_above_the_band_gap_in_eV": 0.13, "Kane_energy_of_the_transition_across_the_least_direct_gap_in_eV": 0.01, "spread_of_the_onset_of_absorption_between_polarisations_in_eV": 0, "absorption_coefficient_at_589_nm_in_per_μm": 0, "limiting_solar_efficiency_of_a_film_500_nm_thick_in_%": 1.7, "refractive_index_at_589_nm": 2.61, "refractive_index_at_589_nm_if_that_lies_below_the_direct_gap": 2.61, "long-wave_refractive_index_by_independent_particles": 2.44, "electronic_permittivity_by_independent_particles": 5.96, "birefringence_at_589_nm": 0, "birefringence_at_589_nm_if_that_lies_below_the_direct_gap": 0, "long-wave_birefringence_by_independent_particles": 0, "Abbe_number": 10.3, "band_gap_by_G₀W₀_to_which_the_spectrum_is_moved_in_eV": 3.25}, "structure": {"cell": {"a": 5.438}, "sites": [["Ce", "4a", 0, 0, 0], ["O", "8c", 0.25, 0.25, 0.25]], "relaxed_in": "r²SCAN", "starting_structure": "a measured one from the Crystallography Open Database"}, "notes_on_the_results": {"notes": ["Optical spectrum by independent particles, in the DFT code with r²SCAN, without excitons, local fields, phonons or spin–orbit coupling. Every transition is moved up by 1.06 eV, which makes the least direct gap the same as in G₀W₀ from r²SCAN, 3.36 eV. The band gap in G₀W₀ from r²SCAN is 3.25 eV, and without phonons nothing is absorbed between the two.", "The transition across r²SCAN's least direct gap, at a point near k = (0.56, 0.56, 0), is forbidden or nearly so: its Kane energy 2|p|²/m is under 0.01 eV. No transition at that point up to 3.0 eV higher has a mean Kane energy of 1 eV.", "Averaged over polarisations, absorption reaches 1 per μm (10⁴ cm⁻¹) at 3.38 eV, which is 0.13 eV above the band gap of 3.25 eV, and 10 per μm at 3.51 eV. At 589 nm (2.10 eV) there is none.", "Up to 10 eV, the mean ε₂ has peaks of 12 at 3.8 eV, 5.4 at 5.4 eV, 3.9 at 6.9 eV and 3.4 at 8.8 eV.", "With the ions held, the mean permittivity is 5.96 in the static limit, for a long-wave index of 2.44. At 589 nm the refractive index is 2.61. The index rises by 0.1562 from 656 to 486 nm, for an Abbe number of 10.3.", "So wide a gap takes little sunlight: a film 500 nm thick would have a limiting efficiency of 1.7%.", "The compact f levels of Ce converge very slowly with the basis in GW, so where they form a band edge, the gap rests on the DFT code's correction for that basis, and may be off by a few tenths of an eV."], "on_the_method": {"caveats": ["The compact f levels of Ce converge very slowly with the basis in GW, so where they form a band edge, the gap rests on the DFT code's correction for that basis, and may be off by a few tenths of an eV."]}}, "run_times": {"this_calculation": ["G₀W₀@r²SCAN quasiparticle energies with their ground state, 2 runs (3 atoms, 103 bands, 100 eV screening cutoff): 29 s (4×4×4 k-mesh) and 84 s (128 k-points) on 4 vCPUs (Intel Xeon).", "G₀W₀@r²SCAN quasiparticle energies without the basis correction, with their ground state (3 atoms, 128 k-points, 103 bands, 100 eV screening cutoff): 14 s on 4 vCPUs (Intel Xeon).", "G₀W₀@r²SCAN quasiparticle energies with the basis correction, with their ground state (3 atoms, 128 k-points, 101 bands, 101 eV screening cutoff): 15 s on 4 vCPUs (Intel Xeon).", "r²SCAN single point with band energies (3 atoms, 6×6×6 k-mesh, bands at 8 k-points): 4 s on 4 vCPUs (Intel Xeon).", "r²SCAN single point with independent-particle optics (3 atoms, 432 k-points, 22 empty bands, k·p interpolation between the k-points): 8 s on 4 vCPUs (Intel Xeon).", "r²SCAN single point with independent-particle optics (3 atoms, 432 k-points, 1 k-point for the optics, 18 empty bands): 2 s on 4 vCPUs (Intel Xeon).", "Together these used 10 vCPU-minutes."]}}